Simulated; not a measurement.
{"formula": "PbIn2Br4", "space_group": "C2/m", "property": "refractive index and optical absorption", "method": {"name": "r²SCAN+rVV10 by independent particles, moved to HSE06's gap, without excitons, local fields, phonons or spin–orbit coupling", "program": "dft", "known_error": "In our tests on 54 crystals with direct gaps over 1.2 eV, it missed the refractive index measured below the gap by 3% on average, while Abbe numbers were about a quarter too high, and absorption near the edge was often only half the measured."}, "notes": ["If p, d or f levels of Pb form a band edge, spin–orbit coupling mixes them, which can shrink the spread between polarisations.", "The onsets share the error of HSE06's gap. In our tests on ten halides of Tl or Pb, HSE06 without spin–orbit coupling missed the measured gap by 0.3 eV on average, either way.", "In our tests on five halides of Tl or Pb, HSE06's gap with the coupling was 0.4 to 1.0 eV narrower than the measured one.", "Coordinates of k are in the reciprocal axes of the conventional cell.", "The remaining notes are on the crystal's structure and ground state.", "Without spin–orbit coupling, the gap in r²SCAN+rVV10 of a compound of Pb, Bi or Po can be far wider than the real one, as it is in PbTe and Bi₂Te₃.", "With spin–orbit coupling a gap in r²SCAN+rVV10 is usually too narrow, so it needn't be nearer the real one than the gap without."], "caution": "Some of these results are doubtful; see the notes after them.", "structure": {"cell": {"a": 12.45, "b": 4.558, "c": 9.286, "beta": 119.43}, "sites": [["Pb", "2a", 0, 0, 0], ["In", "4i", 0.3493, 0, 0.3626], ["Br", "4i", 0.0977, 0, 0.369], ["Br", "4i", 0.317, 0, 0.911]], "relaxed_in": "r²SCAN+rVV10", "starting_structure": "a calculated one from the Alexandria database"}, "values": {"refractive_index_at_long_wavelengths": 2.49, "electronic_permittivity": 6.21, "refractive_index_at_589_nm": 2.73, "refractive_index_at_589_nm_by_polarisation": {"at 19° from c": 2.52, "along b": 2.74, "at 49° from a": 2.92}, "birefringence_at_long_wavelengths": 0.33, "birefringence_at_589_nm": 0.402, "abbe_number": null, "onset_of_direct_absorption_at_1_per_μm_eV": 1.47, "onset_above_band_gap_eV": 0.1, "onset_of_direct_absorption_at_10_per_μm_eV": 2.86, "direct_absorption_at_589_nm_per_μm": 2.4, "efficiency_of_an_ideal_solar_cell_0.5_μm_thick_by_direct_absorption_percent": 27.7}, "ground_state": {"method": "r²SCAN+rVV10", "program": "dft", "energy_above_hull_meV_per_atom": 41, "magnetic_order": "none"}, "notes_on_the_results": {"notes": ["Every transition is moved up by 0.27 eV, which makes the least direct gap 1.36 eV, as in HSE06. That is also its band gap.", "The transition across r²SCAN+rVV10's least direct gap, at the zone-boundary point k = (1, 0, −0.5), is allowed: its Kane energy 2|p|²/m is 2.31 eV, as a mean over polarisations.", "Some polarisation reaches 1 per μm at 1.38 eV, and at 2.70 eV all of them do, a spread of 1.32 eV. The first polarisation lies at 46° from a and the last at 13° from c, 87° apart.", "Up to 8 eV, the mean ε₂, smoothed by 0.1 eV, has a peak of 8.8 at 5.2 eV.", "Light of 589 nm lies above the direct gap, so the index there is the real part of a complex one, which we haven't tested and which can change fast with the wavelength. The mean index rises by 0.2060 from 656 to 486 nm, for an Abbe number of 8.4, which doesn't count, since the crystal absorbs at or near those wavelengths.", "Sunlight (AM1.5G) offers 34.2 mA/cm² above the band gap of 1.36 eV, of which a film 500 nm thick on a mirror, with no reflection at its front, absorbs 28.3. With only the radiative loss of a perfect absorber with that gap, a film's efficiency would be 27.7%.", "Spin–orbit coupling, which is left out, narrows the least direct gap by 0.19 eV, and may move the onsets by as much. The absorption at 589 nm could then be much stronger.", "The remaining notes are on the crystal's structure and ground state.", "The crystal's relaxation moved far from the starting structure."]}, "run_times": {"this_property": ["HSE06 single point with band energies (7 atoms, 81 k-points, bands at 3 k-points): 13 s on 16 vCPUs (Intel Xeon).", "r²SCAN+rVV10 single point with independent-particle optics (7 atoms, 72 k-points, 36-point k-mesh for the optics, 75 bands, k·p interpolation between the k-points): 65 s on 4 vCPUs (Intel Xeon).", "r²SCAN+rVV10 single point with independent-particle optics (7 atoms, 72 k-points, 1 k-point for the optics, 13 empty bands): 35 s on 4 vCPUs (Intel Xeon).", "Together these used 10 vCPU-minutes."]}}